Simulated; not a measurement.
{"formula": "Sc6Ge2SiTe3", "space_group": "C2/m", "property": "optical response and colour of a metal", "method": {"name": "r²SCAN", "program": "dft", "known_error": "In our tests on 21 metals, its reflectance near 633 nm missed the measured one by 4 percentage points in the median, but by 19 to 28 in copper, TiN and AuAl₂, and in an earlier test by 38 in VN."}, "notes": ["The spectrum is that of independent particles, without local fields or spin–orbit coupling. The free electrons' damping isn't calculated, but taken as 0.1 eV. The transitions between bands are smeared by 0.1 eV, and their lifetimes, which would smooth peaks and dips, are left out.", "A reflectance is a flat surface's at normal incidence, and the colour is that of its mirror reflection in daylight. They and ε are means over polarisations. The film is free-standing and has that mean ε, and the sunlight is AM1.5G. The sphere is far smaller than the wavelength, and a value for a range is a mean over photon energy.", "The lowest plasmon is taken as the first energy at which ε₁ rises through zero with an ε₂ under 2, or under 5 if that zero is sharp. The strongest peak of energy loss can lie far higher. Over 8 eV ε₁ often grazes zero, so the plasmon can be many eV wide, and another zero could have counted. Its energy hasn't been tested against measurement."], "values": {"unscreened_plasma_energy_of_free_electrons_eV": 2.23, "least_unscreened_plasma_energy_over_polarisations_eV": 2.12, "polarisation_of_plasmon_and_onset": "none, as they are those of the mean ε", "lowest_plasmon_eV": 16.32, "interband_onset_eV": null, "reflectance_percent": {"450 nm": 40, "550 nm": 39, "633 nm": 44, "650 nm": 45}, "permittivity_at_633_nm": {"ε1": 4.6, "ε2": 14}, "interband_ε2": {"0.5 eV": 4.4, "0.75 eV": 8.9, "1 eV": 15, "1.25 eV": 19, "1.5 eV": 19, "2 eV": 14, "3 eV": 12, "5 eV": 7.5}, "colour_CIELAB": {"L*": 69, "a*": 4, "b*": 0, "C*": 4}, "sunlight_absorbed_by_an_opaque_piece_percent": 56, "daylight_through_a_10_nm_film_percent": 35, "width_of_hyperbolic_range_eV": 0.0, "absorption_of_a_small_sphere_in_water_um2_per_um3": {"400 to 700 nm": 14, "700 to 1350 nm": 4.7}, "mean_interband_ε2_from_800_to_2500_nm": 14}, "structure": {"cell": {"a": 17.723, "b": 4.004, "c": 8.153, "beta": 104.72}, "sites": [["Sc", "4i", 0.1588, 0, 0.1012], ["Sc", "4i", 0.174, 0, 0.5649], ["Sc", "4i", 0.4928, 0, 0.7695], ["Ge", "4i", 0.3335, 0, 0.667], ["Si", "2a", 0, 0, 0], ["Te", "2c", 0, 0, 0.5], ["Te", "4i", 0.3332, 0, 0.1667]], "relaxed_in": "r²SCAN", "starting_structure": "a calculated one from the Alexandria database"}, "ground_state": {"method": "r²SCAN", "program": "dft", "energy_above_hull_meV_per_atom": 31, "magnetic_order": "none"}, "notes_on_the_results": {"notes": ["The free electrons' plasma energy is 2.23 eV (2.3 along b, 2.3 at 49° from a and 2.1 at 35° from c). The mean ε₁ first rises through zero at 0.47 eV, but with an ε₂ of 9.5 that is too damped to count as a plasmon. The lowest zero that is sharp, or has little loss, is the plasmon at 16.32 eV.", "Up to 8 eV, the mean ε₂ of the transitions between bands has a local peak of 20 at 1.4 eV. It is already over 1 at 0.3 eV, the lowest energy that is looked at, so no onset is given. A clear window, in which it stays under 1 just above the plasmon, is looked for only where the plasmon lies under 5 eV.", "The absorption of a small sphere of it in water has no strong, clear peak between 0.5 and 5 eV, but rises to 65 μm² per μm³ by 5 eV. The sphere's plasmon needs ε₁ near −3.5 and a small ε₂.", "From 5.14 eV to 6.05 eV, ε₁ is negative for one polarisation and positive for another, and that is the widest of several such stretches. But to count as hyperbolic it has to be larger in size than ε₂ in both, and no such range is 0.05 eV wide. Within that stretch it comes nearest at 5.26 eV, where ε is −1.1 + 6.7i along b and 0.90 + 5.3i at 35° from c."]}, "run_times": {"this_property": ["r²SCAN single point with independent-particle optics (12 atoms, 240 k-points, 120-point k-mesh for the optics, 183 bands, k·p interpolation between the k-points): 85 s on 16 vCPUs (Intel Xeon)."]}}